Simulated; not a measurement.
{"step": "Al(CH3CH(CH2)CH3)2(CH3CH(CH3)O)* → Al(CH3CH(CH2)CH3)2* + CH3CH(CH3)O*", "abbreviations": {"CH3CH(CH2)CH3": "isobutyl, C4H9"}, "face": "γ-TiAl(110)", "about": "Part of a network of reactions for the thermal atomic layer deposition of TiAl on itself. The slab was cut from the crystal at rev-vdW-DF2's lattice (a = 2.808, c = 4.064 Å), and is 8.4 Å thick, with its lowest 57% of atoms held and Al outermost. Its indices are those of the usual four-atom cell, whose a is √2 times that one. In rev-vdW-DF2 it had the lowest surface energy, by only 1 to 3%, of 8 endings of 5 low-index faces that aren't polar, each in its smallest cell, at chemical potentials midway between those of the film's equilibria with its two neighbouring solids. In rev-vdW-DF2's tests of this slab with Cl, CO and an adatom, a finer k-mesh than the energies' moved an energy of adsorption by up to 0.02 eV (1.3%), a wider cell (where the site was the same) by 0.02 eV (1.4%), and more held layers by 0.09 eV (6.0%), where the percentages are of those energies' mean size. The film is taken to be this form of the crystal, though it may grow in another, or be amorphous. The clean slab has no moment in rev-vdW-DF2, but r²SCAN+rVV10 has a magnetic state that is 5 meV an atom lower, which isn't used.", "method": "Plane-wave PAW DFT in our DFT code. rev-vdW-DF2 made the structures and vibrations, from starts that learned potentials proposed, and r²SCAN+rVV10, optB88-vdW and RPBE are single points on those structures. optB88-vdW is close kin to rev-vdW-DF2, so their agreement shows little, and RPBE has no dispersion, so it binds large fragments too weakly. A star marks what is adsorbed. Each fragment is alone in its cell on a clean face, where a film that grows is crowded and rough. Energies are electronic, with no zero-point energy unless they say so. The slab is Al64Ti48, with its lowest 64 atoms held, in a cell of 1.83 nm² by 27.5 Å, with a dipole correction. Its k-mesh is 2×2 shifted for structures and 2×2 shifted for energies, which are extrapolated from a Gaussian smearing of 0.2 eV. Each energy had a search for lower electronic states. rev-vdW-DF2's also tested for a magnet, and the other methods have spin only where it found one. Wavenumbers are with the slab held still, so by the reduced mass the stretch of a bond to one of its atoms is too low, by up to about half where that atom is much the lighter. Reactants and products are each at their lowest found, and apart, from runs that aren't among those timed here. Free molecules and solids were relaxed in rev-vdW-DF2 too, in cells and meshes of their own, and each method has one cutoff for them and the slab. Atoms count as bonded within 1.22 times the sum of their covalent radii plus 0.1 Å, and hollows of different stacking aren't told apart.", "search": "The learned potential PET-MAD began 18 scans and 40 guesses with the bonds half made, and refined the lowest, which it also tried at 24 other places. Another learned potential climbed from 32 copies of the lowest tops. DFT tried 4 of the lowest paths, and a lower one may exist. Moves between sites and conformers are taken to be faster than the step. One calculator jumped between all these structures, which is the likely cause of any warning on its trajectory's energy.", "known_errors": ["Against 15 barriers of small molecules on Ru, Rh, Ir and NiAl, derived from measurements (three are those of functionals that match molecular beams, one of them RPBE), the mean absolute error was 0.41 eV (46% of the mean size) in rev-vdW-DF2, 0.50 (55%) in r²SCAN+rVV10, 0.35 (39%) in optB88-vdW and 0.16 (18%) in RPBE. On average rev-vdW-DF2 put the 7 from the gas 0.56 eV (77%) too low, the 5 splittings on the surface 0.29 eV (31%) too low and the 3 recombinations 0.28 eV (22%) too high. In rev-vdW-DF2, 29 differences between them of over 0.2 eV (0.87 on average) were 58% off, and 86% had the right sign. So rev-vdW-DF2 missed our pass mark (0.2 eV and 25%, with differences under 50% off and 85% right in sign). RPBE met it. Trends between faces are barely tested. No measured case had a halogen, a precursor or a large ligand, or was on Mo or a silicide.", "In all 26 whole reactions that were checked against tabulated enthalpies (of metal halides, carbonyls and RuO₄), all four methods put the way from the gaseous precursor to the film too far uphill, by a mean 1.6 to 1.9 eV a molecule (47% to 57% of the mean size). Their spread doesn't show this error, and how it's shared among the steps is unknown.", "A random 162 steps were searched again on PET-MAD alone, about three times as hard and from another seed. In rev-vdW-DF2 its top was over 0.1 eV lower (about 14% of a typical barrier) in 24, and that much higher in 11. Only 10 of the lower ones were converged saddles that lead to the products, and those were at most 0.5 eV lower.", "As a test of the program alone, VASP made r²SCAN+rVV10 single points on the same structures for 1099 steps of smaller fragments without spin. Its barriers differed from our DFT code's by a mean 0.004 eV (0.6% of their mean size), and by at most 0.03."], "outcome": "The top is a saddle that was converged on DFT's forces, with a negative curvature along its mode. DFT relaxations from its two sides gave the structures before and after it. Those could stop at 0.05 eV/Å, so either may be a shelf and no true minimum.", "top_above_the_reactants_eV": {"rev-vdW-DF2": 0.79, "r²SCAN+rVV10": 0.87, "optB88-vdW": 0.82, "RPBE": 0.68, "range": "0.19 eV, 24% of their mean size (0.08 eV without RPBE)"}, "top_above_the_free_molecule_eV": {"rev-vdW-DF2": -1.27, "r²SCAN+rVV10": -1.4, "optB88-vdW": -1.34, "RPBE": 0.39, "range": "1.79 eV, 163% of their mean size (0.13 eV without RPBE)", "signs": "differ, but only by RPBE's"}, "reaction_energy_eV": {"rev-vdW-DF2": 0.18, "r²SCAN+rVV10": 0.23, "optB88-vdW": 0.24, "RPBE": 0.03, "range": "0.21 eV, 124% of their mean size (0.06 eV without RPBE)", "signs": "too near zero to tell"}, "rates": {"about": "By transition-state theory, at kT/h over the highest in free energy of the top and the two sides, with no tunnelling, diffusion or count of equivalent paths. Where two fragments meet, a constant is per site, and is to be multiplied by both coverages. The adsorbate's atoms vibrate harmonically on a rigid slab, with imaginary modes and those under 50 cm⁻¹ raised to that, which understates the entropy of what is loosely bound.", "°C": [200, 300, 400], "forward": {"rev-vdW-DF2_zero_point_change_to_the_top_eV": -0.04, "rev-vdW-DF2_prefactor_over_the_top_at_300_°C_per_s": "9.5e+12", "log10_rate_constant_per_s": {"rev-vdW-DF2": [5.0, 6.4, 7.4], "r²SCAN+rVV10": [4.1, 5.7, 6.8], "optB88-vdW": [4.7, 6.2, 7.2], "RPBE": [6.2, 7.4, 8.3], "range": [2.1, 1.7, 1.5], "range_without_RPBE": [0.9, 0.7, 0.6]}}, "backward": {"rev-vdW-DF2_zero_point_change_to_the_top_eV": -0.01, "rev-vdW-DF2_prefactor_over_the_top_at_300_°C_per_s": "1.7e+12", "log10_rate_constant_per_s": {"rev-vdW-DF2": [5.8, 6.9, 7.7], "r²SCAN+rVV10": [5.5, 6.7, 7.5], "optB88-vdW": [6.2, 7.2, 8.0], "RPBE": [5.3, 6.5, 7.4], "range": [0.9, 0.7, 0.6], "range_without_RPBE": [0.7, 0.5, 0.5]}}, "from_the_gas": {"about": "Of an ideal gas that is trapped at every collision, and then either leaves or takes this step, on 15 sites a nm².", "collisions_per_site_and_s_at_10_Pa": [5700.0, 5200.0, 4800.0], "log10_chance_per_collision": {"rev-vdW-DF2": [0.0, 0.0, 0.0], "r²SCAN+rVV10": [0.0, 0.0, 0.0], "optB88-vdW": [0.0, 0.0, 0.0], "RPBE": [-11.2, -10.4, -9.8], "range": [11.2, 10.4, 9.8], "range_without_RPBE": [0.0, 0.0, 0.0]}}}, "in_rev-vdW-DF2": {"apart": {"Al(CH3CH(CH2)CH3)2(CH3CH(CH3)O)*": "Al to 3 Al and 1 Ti; C to 1 Al; O to 1 Al", "Al(CH3CH(CH2)CH3)2*": "Al to 3 Al and 1 Ti; C to 1 Al", "CH3CH(CH3)O*": "O to 2 Al"}, "along_the_path": {"before": {"eV_against_the_top_on_the_structures_mesh": -0.57, "parting_Al1–O38_Å": 1.9, "bonded": "Al to 2 Al and 1 Ti; C to 1 Al; O to 1 Al"}, "top": {"eV_against_the_top_on_the_structures_mesh": 0.0, "parting_Al1–O38_Å": 3.15, "bonded": "Al to 3 Al and 1 Ti; C to 1 Al; O to 1 Al"}, "after": {"eV_against_the_top_on_the_structures_mesh": -0.45, "parting_Al1–O38_Å": 3.85, "bonded": "Al to 3 Al and 1 Ti; C to 1 Al; O to 2 Al"}}, "at_the_top": {"bonds_to_the_slab_Å": {"Al1–Al(s)": [2.58, 2.9, 2.95], "Al1–Ti(s)": [2.71], "C2–Al(s)": [2.29], "O38–Al(s)": [1.78]}, "own_bonds_Å": {"Al1–C2": 2.2, "C2–C5": 1.55, "C5–C7": 1.53, "C5–C11": 1.53, "Al1–C15": 2.01, "C15–C18": 1.53, "C18–C20": 1.53, "C18–C24": 1.53, "C28–C32": 1.52, "C32–C34": 1.53, "C32–O38": 1.42}, "bader_charge_e": -1.42, "bader_charges_e": {"Al1": 1.05, "C2": -0.82, "C5": 0.09, "C7": 0.02, "C11": 0.0, "C15": -0.64, "C18": 0.08, "C20": 0.01, "C24": 0.03, "C28": 0.01, "C32": 0.54, "C34": 0.02, "O38": -1.37}, "work_function_eV": {"clean": 4.27, "with_it": 3.9}, "d_band_centre_of_the_bonded_atoms_when_clean_eV": 1.13, "largest_move_of_a_slab_atom_Å": 0.25, "wavenumbers_cm-1": "107i 31 41 46 53 63 70 82 85 91 98 113 118 128 154 182 204 228 240 244 252 257 264 283 285 303 354 371 381 388 398 432 439 497 501 557 597 630 801 813 828 894 898 903 907 914 941 942 947 963 991 999 1044 1053 1109 1114 1131 1142 1147 1163 1169 1175 1193 1267 1280 1300 1309 1313 1315 1339 1340 1346 1355 1360 1365 1369 1388 1422 1425 1431 1433 1434 1435 1437 1446 1447 1448 1453 1454 2636 2814 2828 2881 2895 2908 2915 2921 2924 2924 2927 2928 2935 2959 2976 2981 2989 2990 2990 2995 2996 2996 2998 3005 3020", "structure_Å": "Al1 0.00 0.00 1.45; C2 0.31 1.94 2.45; H3 1.18 1.43 2.91; H4 0.75 2.92 2.18; C5 -0.73 2.21 3.56; H6 -1.20 1.25 3.86; C7 -0.02 2.77 4.80; H8 -0.73 2.94 5.63; H9 0.46 3.73 4.56; H10 0.76 2.08 5.16; C11 -1.85 3.15 3.13; H12 -2.54 3.36 3.96; H13 -2.46 2.70 2.32; H14 -1.45 4.12 2.78; C15 -0.37 -1.08 3.10; H16 -1.47 -0.99 3.27; H17 0.10 -0.57 3.97; C18 0.02 -2.56 3.12; H19 -0.20 -3.01 2.12; C20 1.52 -2.74 3.37; H21 1.78 -2.38 4.38; H22 2.12 -2.18 2.64; H23 1.81 -3.80 3.32; C24 -0.82 -3.38 4.11; H25 -0.53 -4.45 4.08; H26 -1.89 -3.31 3.87; H27 -0.67 -3.01 5.13; C28 4.07 1.81 3.19; H29 4.34 2.08 4.22; H30 4.96 1.93 2.55; H31 3.29 2.50 2.83; C32 3.59 0.36 3.13; H33 2.73 0.25 3.83; C34 4.68 -0.61 3.57; H35 4.33 -1.65 3.51; H36 5.57 -0.49 2.93; H37 4.99 -0.41 4.61; O38 3.13 -0.02 1.84; Ti(s) 0.25 -0.31 -1.23; Al(s) 0.28 2.23 0.17; Al(s) 2.63 0.52 0.22; Al(s) -2.16 -1.26 -0.02"}}, "notes": ["Whatever has over nine atoms other than H is in a wider cell than the rest. Each energy is taken against its own cell's clean slab.", "No barrier was sought between the gas and its adsorbed state."], "run_times": ["a search for a fragment's poses with the learned potential PET-MAD (150 atoms): 1,831 s on 16 vCPUs (AMD EPYC).", "a search for a step's saddles with the learned potential PET-MAD (150 atoms): 1,349 s on 16 vCPUs (AMD EPYC).", "rev-vdW-DF2 search for a saddle and its ends in our DFT code, with the learned potential PET-MAD choosing the steps, 2 runs (150 atoms): 889 to 1,932 s each on 16 vCPUs (AMD EPYC).", "rev-vdW-DF2 relaxation of a slab in our DFT code (112 atoms): 58 s on 16 vCPUs (AMD EPYC).", "rev-vdW-DF2 single point on a slab in our DFT code, with a search for lower electronic states, 3 runs (112 to 150 atoms): 32 to 1,451 s each on 16 vCPUs (AMD EPYC, Intel Xeon).", "r²SCAN+rVV10 single point on a slab in our DFT code, with a search for lower electronic states, 2 runs (112 to 150 atoms): 96 to 212 s each on 16 vCPUs (AMD EPYC).", "optB88-vdW single point on a slab in our DFT code, with a search for lower electronic states, 2 runs (112 to 150 atoms): 53 to 116 s each on 16 vCPUs (AMD EPYC, Intel Xeon).", "RPBE single point on a slab in our DFT code, with a search for lower electronic states, 2 runs (112 to 150 atoms): 35 to 49 s each on 16 vCPUs (AMD EPYC).", "searches for saddles and their ends with a learned potential, and not DFT (150 atoms): 25 s on one shared H100.", "rev-vdW-DF2 force constants of an adsorbate by finite differences in our DFT code, 7 runs (150 atoms): 923 to 4,093 s each on 16 vCPUs (AMD EPYC, Intel Xeon)."]}